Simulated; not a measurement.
{"formula": "Ti9Ta4Al11", "space_group": "Cmmm", "property": "magnetic ground state among collinear orders", "method": {"name": "r²SCAN", "program": "dft", "known_error": "On metals with no moment on V to Ni or in an f shell in our tests, it told rightly whether a magnet has a net moment or is an antiferromagnet in 4 of 7, gave moments to 7 of 18 that have no magnetic order, and made weak magnets' moments several times too large. Its competing phases and elements may have used any of our builds. Put on one zero, their energies agreed within 0.13 meV per atom in nine of ten, but about one magnetic run in fifty ended in another state."}, "notes": ["The moments are spins alone, and a site's is that within a sphere whose radius is about 0.4 of its atom's shortest bond.", "A label such as Ti1 counts that element's sites, in the structure's order.", "The values with spin–orbit coupling rest on a further run, with no atom moved and the spins started along c. All the others leave it out.", "The polarisation is averaged over about 0.1 eV.", "r²SCAN can give a metal moments that are too large, or that the real one lacks, and can choose the wrong order."], "caution": "Some of these results are doubtful; see the notes after them.", "structure": {"cell": {"a": 16.898, "b": 16.743, "c": 2.79}, "sites": [["Ti", "2a", 0, 0, 0], ["Ti", "8p", 0.1193, 0.4151, 0], ["Ti", "8p", 0.1239, 0.2477, 0], ["Ta", "8p", 0.1365, 0.0846, 0], ["Al", "2c", 0.5, 0, 0.5], ["Al", "4h", 0.2588, 0, 0.5], ["Al", "4j", 0, 0.1516, 0.5], ["Al", "4j", 0, 0.3287, 0.5], ["Al", "8q", 0.2449, 0.3322, 0.5]], "relaxed_in": "r²SCAN", "starting_structure": "a calculated one from the Alexandria database"}, "values": {"magnetic_order": "ferromagnetic", "kind_of_order_is_decided_in_this_method": false, "net_moment_μB_per_formula_unit": 2.28, "magnetisation_T": 0.067, "site_moments_μB": {"Ti1": 0.42, "Ti2": -0.24, "Ti3": 0.62}, "spin_polarisation_at_fermi_level_percent": 8, "with_spin_orbit": {"sizes_of_spin_moments_μB": {"Ti": {"from": 0.29, "to": 0.63}}, "net_spin_moment_μB_per_formula_unit": 2.05}, "without_it_on_the_same_k_points": {"sizes_of_spin_moments_μB": {"Ti": {"from": 0.29, "to": 0.63}}, "net_spin_moment_μB_per_formula_unit": 2.02}, "list_of_orders": [{"order": "spins opposed in all of the Ti2–Ti3 pairs at 2.80 Å, none of the Ti2–Ti2 pairs at 4.03 Å, none of the Ti3–Ti3 pairs at 4.26 Å, none of the Ti1–Ti3 pairs at 4.65 Å and all of the Ti1–Ti2 pairs at 6.59 Å (0.3 to 0.7 μB on only 2/3 of the Ti)", "energy_meV_per_magnetic_atom": -0.5}, {"order": "parallel spins (0.2 to 0.6 μB on only 7/9 of the Ti)", "energy_meV_per_magnetic_atom": -0.5}, {"order": "parallel spins", "energy_meV_per_magnetic_atom": 0}]}, "ground_state": {"method": "r²SCAN", "program": "dft", "energy_above_hull_meV_per_atom": 69}, "notes_on_the_results": {"notes": ["By their coarse meshes of k-points, the list's energies can be several meV off.", "The magnetic order is undecided, since the lowest states are too close to rank with confidence. One of them has a net moment of 0.8 μB per formula unit, and the values are for another.", "This is the lowest state found from 79 collinear starts. The list's distances and energies, per magnetic atom, are from rougher runs with fewer k-points, on the structure relaxed from parallel spins. With the two compared states relaxed and with the full k-points, the lowest of them no longer lies lower. The list leaves out further states, from 0.0 up. The atoms that count as magnetic here are 5/9 of the Ti."]}}